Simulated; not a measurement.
{"film": "amorphous In–Ga–Zn oxide (In:Ga:Zn = 1:4:1)", "defect": "one added H", "series": "Added H atoms in amorphous In–Ga–Zn oxide (In:Ga:Zn = 1:4:1), from site to site", "method": "Plane-wave PAW DFT in our DFT code, at the one k-point (¼, ¼, ¼) and at the film's own fixed lattice. r²SCAN found the structures, with the middle of a smooth cutoff at 330 eV in the searches and then at 540 eV. HSE06, DD-PBE0 and HISS are single points at those structures, at 510 eV. DD-PBE0 has 1/ε∞ = 0.294 of exact exchange, by the film's calculated ε∞, and HISS is a double range-separated hybrid. An even number of electrons was relaxed without spin, and then tested for a lower magnetic state in r²SCAN, but in the hybrids only at saddles with a narrow gap. \"HSE06, relaxed\" is no single point, but has each structure converged again in HSE06. At each charge DFT relaxed starting structures about the site, and for a full shell that stayed there a learned potential proposed more. The lowest form at the site was taken, which needn't be the lowest in the cell. Where hops were searched, it then settled, step by step, into any lower minimum that it reaches with its electrons kept, either over less than 0.2 eV or, if that minimum is no hop away, by a way no higher than its lowest hop. Values are for the settled form unless they say otherwise. H was searched throughout one sphere, of radius 3.5 Å about an O, so its forms lie at different places. At +1 it's a hydroxyl. At −1 it was searched as H⁻ on metal, and separately as a hydroxyl beside two electrons that metals trap within 4.2 Å of the H, and a level takes the lower of those in each method unless it says otherwise. That second search mostly began by drawing two metals together as the O between them made way. It had no learned potential, hops or settling, so how fast its form arises is unknown, and charge 0 wasn't started from it. A formation energy has the Fermi level at the conduction edge, counts O from ½O₂ and H from ½H₂ at rest, and has Kumagai and Oba's correction for a charge's images. A level (q/q′) is the Fermi level at which those charges tie. Levels are counted from the same method's conduction edge in the perfect cell, with its atoms at rest, so a negative one is in the gap and a positive one in the band. That edge is at Γ, from a 2×2×2 mesh. Electrons that spread over more than a quarter of the atoms are the band's, and give no value. Atoms' shares and charges, lengths and harmonic wavenumbers are r²SCAN's. A free energy adds the ideal gas and three modes for each atom that comes or goes, and no other change in the film's vibrations or edges. To see whether the glass itself had relaxed, each full shell's form was undone, with any missing O put back in the best of up to 25 holes. A form one hop away wasn't, and may include such a gain. It's the end of one of the lowest few hops, and others may end lower. In, Ga and Zn count as bonded to O within 2.65, 2.35 and 2.5 Å, and to H within 2.45, 2.2 and 2.25. A bond to O is broken or made if it passes that by 0.15 Å on both sides. Coordinates are in Å from the O, the vacant site, the H or the middle of two H.", "film's_making": "The film is modelled by 8 cubic, periodic and stoichiometric cells of 174 atoms, with no surface and no hydrogen of their own. A learned potential cooled each from a melt, at 10 K/ps from 1,900 to 700 K, at no pressure. r²SCAN relaxed the cells to zero pressure, though a cube keeps a shear stress of about 1 GPa, and aged them: it put a vacancy (neutral, and +2) or a proton at each O, or a hydride beside each metal atom, relaxed, undid that and relaxed again, and kept any form that was over 0.04 eV lower with no O–O or metal–metal bond. A wider search can still find lower ones. A sputtered or ALD film isn't made so, and its structure may differ.", "known_errors": "At 34 sites r²SCAN's search was repeated with twice the effort and another seed. Of their 60 forms, 49 kept their energy within 0.05 eV. Seven came out lower, by up to 0.4 eV (about 30% of r²SCAN's gap), and four higher, by up to 0.75. Forms in five compositions were relaxed again in cells eight times as large, in r²SCAN at the lower cutoff and with no new search. Some bare vacancies then gave their electrons to the band, and fell by 0.4 to 1.5 eV (30% of r²SCAN's gap or more), so the small cell can hold forms that a film wouldn't. They were all three neutral ones whose filled level lay within 0.3 eV of the conduction edge, three of 13 from there to 0.7, and seven of nine at +1 within 0.6, but none of 13 deeper forms. With electrons kept at the defect, 39 levels moved by 0.05 eV (root mean square; 4% of that gap), and 81 formation energies by 0.06, but 20 others, in which more than five atoms move over 0.5 Å, by 0.18 (15%). At the same structures, 16 r²SCAN levels differed in VASP by 0.04 eV, and 40 formation energies by 0.07 (root mean squares; 3 and 5% of the gap). From each method's conduction edge, 29 levels lay on average 0.57 eV higher in r²SCAN than in the RPA with G₀W₀'s edge, and 0.40 higher in HSE06 (19 and 14% of G₀W₀'s gap). DD-PBE0's and HISS's differed from the RPA's by 2 and 5% of it (root mean squares), though their gaps are 17% wider. Those tests were made before the hydroxyl was searched at −1. With about twice the starts its energy stayed within 0.05 eV at 17 of 24 sites, fell at six, by up to 0.3 eV (about 25% of r²SCAN's gap), and rose at one, by 0.4. A site then also starts from the whole cell's other minima, which lowered about one in eight, by a median of 0.3 eV and up to 1.2. Others may be missed by as much. In cells eight times as large, 20 forms with two electrons trapped beside one H were relaxed again too. Five of the nine whose filled level lay over r²SCAN's conduction edge or within 0.3 eV of it gave them to the band, but none of 11 deeper ones. With their electrons kept, their levels moved by 0.05 eV (root mean square; 3% of r²SCAN's gap). With the hydroxyl, 13 r²SCAN levels differed in VASP by 0.02 eV (2% of the gap), and 11 lay on average 0.57 eV over the RPA's, HSE06's 0.36 over, DD-PBE0's 0.04 under and HISS's 0.06 over (19, 12, 1 and 2% of G₀W₀'s gap). The correction for images puts its whole charge at the H, which by a model of two point charges lowers its level by about 0.02 eV.", "lab_check": "We found no measured thermodynamic level or formation energy of this defect in an amorphous film, so those and their trends with composition are unchecked. r²SCAN and HSE06 make H a shallow donor in crystalline ZnO, In₂O₃ and β-Ga₂O₃, as H or muonium is observed to be, while DD-PBE0 and HISS put its (+1/−1) level 0.3 eV under β-Ga₂O₃'s conduction edge. In dense amorphous InGaZnO₄ each method makes the lowest H⁺ stabler than the lowest H⁻ up to the conduction edge, in all eight cells, and in HSE06 no neutral atom was stable at any of 58 sites, as measured carriers and muons imply. A hydroxyl beside two trapped electrons, which was searched after that check, is stabler than the cell's lowest H⁺ at the edge in one of them in DD-PBE0 and HISS, and in none in r²SCAN or HSE06. With no bar set, H⁻'s filled level there (at the 50 or so sites where it stood out from the valence band) was on average 27% shallower in HSE06 than a measured state that grows with H but may be OH's, and 3 to 6% deeper in HISS and DD-PBE0. Five of hydrogen's harmonic wavenumbers in crystalline ZnO and In₂O₃ were 5.3% from measured ones in r²SCAN (root mean square, with the stretches' anharmonicity taken out), which just misses our bar of 5%. HSE06's gap of amorphous InGaZnO₄ is 21% under measured ones, and DD-PBE0's and HISS's are 8 to 9% over.", "cell": {"atoms": "In12 Ga48 Zn12 O102", "side_Å": 12.95, "film's_density_g/cm³": 5.53}, "site": "cell 3, site 107, an O that was chosen at random, apart from its cell's others", "cell's_gap_eV": {"r²SCAN": 1.98, "HSE06": 3.14, "DD-PBE0": 4.28, "HISS": 4.07, "HSE06, relaxed": 3.17}, "calculated_static_permittivity_in_the_correction": 11.9, "charges": [{"charge": "+1", "starting_structures": "63, of which 11 went to another place or bonding", "hydrogen_is": "a hydroxyl", "hydrogen": [{"nearest_O_Å": 1.022, "next_O_Å": 1.52, "between_those_O_Å": 2.54, "nearest_O's_metals": "Ga at 1.91 Å (5 O), In at 2.22 Å (5 O), Ga at 2.30 Å (5 O)", "Bader_charge_e": 0.62}], "from_the_chosen_site_Å": 2.92, "film's_change": {"furthest_move": "O by 0.28 Å"}, "atoms_within_3.5_Å_xyz": "H 0.00 0.00 0.00; O -0.13 0.82 -0.60; O 0.24 -1.16 0.96; Ga 0.49 2.13 0.64; In -2.17 0.24 -1.26; In 0.39 -2.35 -0.83; Ga 1.75 -0.60 1.82; O -1.70 -1.75 -1.02; O 1.79 1.23 1.62; O 1.18 -0.90 -2.30; Ga 1.54 0.96 -2.18; O -0.71 1.93 2.14; Zn -1.37 -2.26 1.58; O 2.07 2.36 -1.04; O -3.18 1.29 0.21", "H's_wavenumbers_cm⁻¹": [2609, 1360, 1116], "formation_energy_eV": {"r²SCAN": -0.22, "HSE06": 0.0, "DD-PBE0": 0.47, "HISS": 0.4, "HSE06, relaxed": 0.02}, "of_which_the_images'_correction_in_r²SCAN_eV": 0.13, "to_add_for_a_free_energy_eV": {"for its H, against 0.05 bar of H₂": {"100 °C": 0.43, "250 °C": 0.56}}}, {"charge": "0", "searched_without": "any start from the hydroxyl beside trapped electrons, which with one electron may be a form too, and the lowest", "starting_structures": "2, of which 2 gave electrons to the conduction band", "no_form": "r²SCAN found none here, and the hybrids weren't tried."}, {"charge": "−1", "searched_as": "H⁻ on metal", "starting_structures": "45, of which 7 went to another place or bonding and 5 gave electrons to the conduction band", "hydrogen_is": "H on metal", "hydrogen": [{"nearest_O_Å": 2.425, "its_metals": "Ga at 1.70 Å (4 O), Ga at 1.75 Å (4 O)", "Bader_charge_e": -0.49}], "from_the_chosen_site_Å": 2.2, "film's_change": {"furthest_move": "O by 0.38 Å"}, "atoms_within_3.5_Å_xyz": "H 0.00 0.00 0.00; Ga -0.68 -1.32 0.81; Ga 0.67 1.62 -0.14; O -1.15 2.09 -0.46; O -1.49 -1.67 -0.95; O 2.10 0.74 -1.07; O 0.84 -1.43 1.84; O 0.84 1.64 1.75; O 1.10 -2.08 -1.33; Ga -0.30 -1.35 -2.36; O -1.95 -0.40 1.88; Ga 2.53 -1.01 -0.85; O -0.56 0.40 -2.78; Zn 1.27 0.12 2.92", "H's_wavenumbers_cm⁻¹": [1712, 936, 843], "highest_filled_Kohn–Sham_level_with_over_8%_on_H,_where_near_or_over_the_valence_edge_eV": {"r²SCAN": -1.3, "HSE06": -2.24, "DD-PBE0": -3.33, "HISS": -3.06, "HSE06, relaxed": -2.25}, "formation_energy_eV": {"r²SCAN": 1.35, "HSE06": 1.22, "DD-PBE0": 0.75, "HISS": 0.91, "HSE06, relaxed": 1.19}, "of_which_the_images'_correction_in_r²SCAN_eV": 0.12, "to_add_for_a_free_energy_eV": {"for its H, against 0.05 bar of H₂": {"100 °C": 0.33, "250 °C": 0.46}}}, {"charge": "−1", "searched_as": "a hydroxyl beside two trapped electrons", "starting_structures": "98, of which 20 gave electrons to the conduction band, 30 went to another place or bonding and 1 trapped their charge elsewhere in the film", "hydrogen_is": "a hydroxyl", "hydrogen": [{"nearest_O_Å": 0.961, "next_O_Å": 2.34, "between_those_O_Å": 2.66, "nearest_O's_metals": "Zn at 1.96 Å (4 O), Ga at 2.12 Å (5 O), In at 2.52 Å (6 O)", "Bader_charge_e": 0.53}], "trapped_electrons": {"of_the_highest_filled_level": "Ga with 3 O has 23% (and gains 0.78 e), In with 5 O has 14% (and gains 0.41 e)", "closest_of_those_metals": "Ga–In at 2.76 Å, against 3.38 in the perfect film"}, "from_the_chosen_site_Å": 2.13, "film's_change": {"furthest_move": "O by 2.01 Å", "move_over_0.5_Å": "1 O", "bonds_broken": "1 In–O and 2 Ga–O", "bonds_made": "1 Ga–O and 1 Zn–O"}, "atoms_within_3.5_Å_xyz": "H 0.00 0.00 0.00; O -0.94 -0.21 0.02; O -0.10 2.17 0.86; O 0.54 1.03 -2.06; Ga 2.28 -0.69 0.18; Zn -1.08 -2.12 0.39; Ga -1.89 1.61 0.54; Ga 1.07 2.20 -0.71; O 2.35 1.21 0.25; In -1.46 0.34 -2.38; In 0.98 -2.04 -1.85; O -1.15 -1.70 -2.37; O 0.10 0.19 3.16; O -2.63 1.55 -1.15; O -2.52 0.65 1.97; Ga 0.42 1.94 2.64; O 2.45 -1.12 2.05; O -1.20 -2.21 2.34; Ga -1.59 -0.56 3.03", "H's_wavenumbers_cm⁻¹": [3772, 879, 480], "trapped_electrons'_Kohn–Sham_level_eV": {"r²SCAN": -1.1, "HSE06": -1.82, "DD-PBE0": -2.84, "HISS": -2.44, "HSE06, relaxed": -1.85}, "formation_energy_eV": {"r²SCAN": 1.35, "HSE06": 1.15, "DD-PBE0": 0.71, "HISS": 0.98, "HSE06, relaxed": 1.12}, "of_which_the_images'_correction_in_r²SCAN_eV": 0.1, "to_add_for_a_free_energy_eV": {"for its H, against 0.05 bar of H₂": {"100 °C": 0.43}}, "relaxed_at_+1,_in_r²SCAN_at_the_lower_cutoff": {"over_the_form_given_at_+1_eV": 1.8, "film's_furthest_atom_from_its_first_place_Å": 1.82}}], "level_(+1/−1)_from_the_conduction_edge_eV": {"r²SCAN": 0.78, "HSE06": 0.58, "DD-PBE0": 0.12, "HISS": 0.25, "HSE06, relaxed": 0.55}, "that_level_with_each_form_at_−1_eV": {"searched as H⁻ on metal": {"r²SCAN": 0.78, "HSE06": 0.61, "DD-PBE0": 0.14, "HISS": 0.25, "HSE06, relaxed": 0.58}, "searched as a hydroxyl beside two trapped electrons": {"r²SCAN": 0.78, "HSE06": 0.58, "DD-PBE0": 0.12, "HISS": 0.29, "HSE06, relaxed": 0.55}}, "stable_charge_at_the_conduction_edge,_before_any_hop": {"r²SCAN": "+1", "HSE06": "+1", "DD-PBE0": "+1", "HISS": "+1", "HSE06, relaxed": "+1"}, "those_methods_agree_on_it": true, "note_on_the_runs": "A run of rough relaxations has up to four, with the time of all and the steps of the longest.", "run_times": ["rough r²SCAN relaxations of a search, in our DFT code, 60 runs (174 to 175 atoms): 87 to 2,275 s each on 4 vCPUs (AMD EPYC, Intel Xeon).", "relaxations with a learned potential, and not DFT, 2 runs (175 atoms): 5 to 7 s each on one shared H100.", "r²SCAN relaxation and single point, in our DFT code, 4 runs (174 to 175 atoms): 176 to 372 s each on 8 vCPUs (AMD EPYC, Intel Xeon).", "single points in HSE06, DD-PBE0, HISS, with the search for lower states, in our DFT code, 3 runs (175 atoms): 51 to 70 s each on one H100.", "HSE06 relaxation and single point, in our DFT code, 3 runs (175 atoms): 25 to 34 s each on one H100.", "r²SCAN force constants by finite differences, in our DFT code, 3 runs (175 atoms): 189 to 427 s each on 8 vCPUs (AMD EPYC).", "the molecule H₂ in each method, in our DFT code (2 atoms): 68 s on one H200.", "single points in HSE06, DD-PBE0, HISS, with the search for lower states, in our DFT code (174 atoms): 748 s on 16 vCPUs (AMD EPYC).", "HSE06 relaxation and single point, in our DFT code (174 atoms): 477 s on 16 vCPUs (AMD EPYC).", "single points in r²SCAN, HSE06, DD-PBE0, HISS, with the search for lower states, in our DFT code (174 atoms): 3,505 s on 32 vCPUs (Intel Xeon).", "single points in HSE06, with the search for lower states, in our DFT code (174 atoms): 40 s on one H100."]}